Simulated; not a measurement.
{"formula": "LiMnTeO6", "space_group": "P312", "property": "plasma frequency and Fermi velocity", "method": {"name": "r²SCAN", "program": "The DFT code and BoltzTraP2 26.3.1", "known_error": "In our tests on 28 metals, its plasma frequencies missed the measured ones by 13% in the median and were mostly too high, most of all in the magnets Fe and FeSn, at 1.7 and 2.6 times the measured."}, "notes": ["BoltzTraP2 interpolated the bands from 582 irreducible k-points. The sums over the Fermi surface are at 300 K, without spin–orbit coupling. The plasma frequency is Drude's, unscreened. All electrons are taken to have one mean free path λ, which isn't calculated. Correlations that make electrons heavier are left out.", "These are the figures of the magnetic order that is given, and can change much with that order.", "The remaining notes are on the crystal's structure and ground state.", "Without a U, r²SCAN can turn an insulating oxide or halide with moments into a metal.", "r²SCAN can give a metal moments that are too large, or that the real one lacks, and can choose the wrong order."], "values": {"plasma_frequency_eV": 1.4, "rms_fermi_velocity_1e5_m_per_s": 1.37, "resistivity_times_mean_free_path_1e-16_ohm_m2": 36.8, "lowest_plasma_frequency_eV": 1.11, "highest_plasma_frequency_eV": 1.85, "resistivity_times_mean_free_path_along_best_axis_1e-16_ohm_m2": 23.5, "resistivity_times_mean_free_path_along_worst_axis_1e-16_ohm_m2": 51.3, "spin_polarisation_of_current_percent": 100}, "structure": {"cell": {"a": 4.994, "c": 4.518}, "sites": [["Li", "1a", 0, 0, 0], ["Mn", "1d", "1/3", "2/3", 0.5], ["Te", "1f", "2/3", "1/3", 0.5], ["O", "6l", 0.0079, 0.3667, 0.7292]], "relaxed_in": "r²SCAN", "starting_structure": "a calculated one from the Open Quantum Materials Database"}, "ground_state": {"method": "r²SCAN", "program": "dft", "energy_above_hull_meV_per_atom": 135, "magnetic_order": "ferromagnetic"}, "notes_on_the_results": {"notes": ["The plasma frequency is 1.11 eV in the ab plane and 1.85 along c, with a root mean square of 1.40.", "The resistivity times λ is 51.3 × 10⁻¹⁶ Ω m² in the ab plane and 23.5 along c, with a harmonic mean of 36.8.", "The mean plasma frequency is 1.40 eV for the majority spin and 0.00 eV for the minority spin, which add in squares. In these sums the two spins have 0.44 and 0.00 states per eV and atom. With one relaxation time, the current's spin polarisation is 100%, in favour of the majority spin.", "The remaining notes are on the crystal's structure and ground state.", "The crystal's relaxation began in space group C2 with 9 atoms in the primitive cell, and ended within 0.03 Å of the higher symmetry of space group P312."]}, "run_times": {"this_property": ["r²SCAN single point with band energies, 3 runs (9 atoms, 864 k-points, spin-polarised): from 36 s (bands at 320 k-points) to 66 s (bands at 582 k-points) on 16 vCPUs (Intel Xeon), summing to 2.6 min.", "BoltzTraP2, band interpolation and Boltzmann transport, 2 runs (9 atoms, 4 bands): 3 s (214 irreducible k-points) and 4 s (582 irreducible k-points) on 4 vCPUs (AMD EPYC).", "Together these used 42 vCPU-minutes."]}}